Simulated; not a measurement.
{"formula": "LaIrF6", "space_group": "P-31c", "property": "Bader charges", "method": {"name": "r²SCAN, with Bader's analysis of the density", "program": "our DFT code", "known_error": "In our tests on over 100 crystals, our DFT code's and VASP's mean charges of an element differed by 0.01 e in the median, and by about 0.3 e at most, in perchlorates, where our DFT code's match a calculation with all the electrons."}, "notes": ["A Bader charge is not an oxidation state: in a salt it's usually smaller, and in an alloy it also counts how the atoms share the space.", "Our own script averages the atoms' charges, and gives any maximum of the density on a bond between two like atoms of a non-metal or metalloid to those atoms.", "The values leave out spin–orbit coupling.", "The remaining notes are on the crystal's structure and ground state.", "In our tests on compounds of Rh, Ir, Pd, Pt or Au with oxygen or a halogen, the gap in r²SCAN was typically 30 to 50% narrower than HSE06's, which may itself be too wide.", "With spin–orbit coupling a gap in r²SCAN is usually too narrow, so it needn't be nearer the real one than the gap without."], "values": {"mean_charges_e": {"La": 2.41, "Ir": 1.77, "F": -0.7}, "mean_basin_volumes_Å3": {"La": 19.5, "Ir": 14.0, "F": 15.4}}, "structure": {"cell": {"a": 5.308, "c": 10.363}, "sites": [["La", "2c", "1/3", "2/3", 0.25], ["Ir", "2b", 0, 0, 0], ["F", "12i", -0.0108, 0.2949, 0.1174]], "relaxed_in": "r²SCAN", "starting_structure": "a calculated one from the Alexandria database"}, "ground_state": {"method": "r²SCAN", "program": "our DFT code", "energy_above_hull_meV_per_atom": 92, "magnetic_order": "none"}, "run_times": {"this_property": ["Our DFT code, r²SCAN single point with Bader charges (16 atoms, 196 k-points): 14 s on 4 vCPUs (AMD EPYC)."]}}